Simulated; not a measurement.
{"formula": "ScRuPdGa", "space_group": "F-43m", "property": "relaxed structure and formation energy", "method": {"name": "r²SCAN", "program": "dft", "known_error": "On alloys and other crystals with few anions or none in our tests, it missed measured formation enthalpies by 0.05 eV per atom and volumes by 1.5% on average. Its competing phases and elements may have used one too. Put on one zero, their energies agreed within 0.13 meV per atom in nine of ten, but about one magnetic run in fifty ended in another state."}, "notes": ["A learned potential took the relaxation's first steps, and DFT finished it. No distortion of lower symmetry was looked for, except any that an order of spins or orbitals brings, so the crystal may be unstable against one.", "The hull is built from a list of measured and predicted phases of these elements, in the same method. Most of those were relaxed by a learned potential and then loosely by DFT, which in a few left the potential's cell as it was.", "In our tests the cohesive energies of 22 transition metals missed by 0.4 eV per atom on average, and a compound carries its elements' errors in proportion.", "The states at the Fermi level are averaged over about 0.1 eV.", "Our list of phases has no other structure of this formula, so none was compared."], "values": {"formation_energy_eV_per_atom": -0.739, "energy_above_hull_meV_per_atom": 0, "cohesive_energy_eV_per_atom": 5.05, "band_gap_eV": 0.0, "states_at_fermi_level_per_eV_per_atom": 0.2, "unenhanced_sommerfeld_coefficient_mJ_per_K2_per_mol_of_atoms": 0.48, "density_g_per_cm3": 8.85, "volume_Å3_per_atom": 15.12, "magnetic_order": "none", "dimensions_of_bonding": 3, "is_polar": false, "nearest_neighbours_Å": {"Ru–Ga": 2.7, "Sc–Pd": 2.7, "Sc–Ru": 2.7}, "neighbours": {"Sc": "4 Ru at 2.70 Å, 4 Pd at 2.70 Å and 6 Ga at 3.12 Å", "Ru": "4 Ga at 2.70 Å, 4 Sc at 2.70 Å and 6 Pd at 3.12 Å", "Pd": "4 Sc at 2.70 Å, 4 Ga at 2.70 Å and 6 Ru at 3.12 Å", "Ga": "4 Ru at 2.70 Å, 4 Pd at 2.70 Å and 6 Sc at 3.12 Å"}, "lowest_mixture_of_other_formulas": [{"formula": "ScPd2Ga", "space_group": "Fm-3m", "share_of_atoms": 0.429, "formation_energy_eV_per_atom": -0.882, "structure_is_from": "the Materials Project"}, {"formula": "ScRu3Ga2", "space_group": "P-3m1", "share_of_atoms": 0.429, "formation_energy_eV_per_atom": -0.488, "structure_is_by_analogy": true}, {"formula": "Sc2RuPd", "space_group": "P4/mmm", "share_of_atoms": 0.143, "formation_energy_eV_per_atom": -0.845, "structure_is_from": "OQMD"}], "energy_above_that_mixture_meV_per_atom": -31}, "structure": {"cell": {"a": 6.231}, "sites": [["Sc", "4a", 0, 0, 0], ["Ru", "4c", 0.25, 0.25, 0.25], ["Pd", "4d", 0.75, 0.75, 0.75], ["Ga", "4b", 0.5, 0.5, 0.5]], "relaxed_in": "r²SCAN", "before_relaxation": {"source": "a calculated one from the Open Quantum Materials Database", "space_group": "F-43m", "cell": {"a": 6.283}, "sites": [["Sc", "4a", 0, 0, 0], ["Ru", "4c", 0.25, 0.25, 0.25], ["Pd", "4d", 0.75, 0.75, 0.75], ["Ga", "4b", 0.5, 0.5, 0.5]]}}, "notes_on_the_results": {"notes": ["The formation energy is relative to hcp Sc (ferromagnetic in r²SCAN, unlike the real metal; the moments lower it by about 40 meV per atom), hcp Ru, fcc Pd (ferromagnetic in r²SCAN, unlike the real metal; the moments lower it by about 10 meV per atom) and α-Ga.", "The relaxed crystal is itself among the listed phases, one from OQMD.", "No lower state came from starting with parallel spins.", "Its electrons could fill whole bands, but these overlap the next by at least 1.17 eV."]}, "run_times": {"relaxation_and_ground_state": ["The learned potential PET-MAD, first guess at the structure, which DFT may not use (4 atoms): 12 s on 4 vCPUs (Intel Xeon).", "r²SCAN single point, 4 runs (4 atoms): from 6 s (8×8×8 k-mesh, light settings) to 8 s (8×8×8 k-mesh, spin-polarised, light settings) on 4 vCPUs (AMD EPYC), summing to 28 s.", "r²SCAN relaxation, 2 runs (4 atoms, 4 steps): 9 s (9×9×9 k-mesh) and 44 s (15×15×15 k-mesh) on 4 vCPUs (AMD EPYC).", "r²SCAN single point with band energies (4 atoms, 9×9×9 k-mesh, bands at 132 k-points): 11 s on 4 vCPUs (AMD EPYC).", "Together these used 6.9 vCPU-minutes."]}}